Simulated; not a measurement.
{"formula": "TiSn2V2S6", "space_group": "C2/m", "property": "orbital make-up of the electronic states", "method": {"name": "r²SCAN, with Löwdin's projections of the states", "program": "our DFT code", "known_error": "In our tests on 61 crystals, our DFT code and VASP agreed within 0.05 eV on a centre and 1 point on a share nine times in ten, but another choice of orbitals often changes a share by 10 to 60% of itself, and typically moves a centre by 0.1 eV, or by 0.3 for an early metal's d and 0.7 for a metal's p."}, "notes": ["Our DFT code projects the states on free atoms' orbitals, made orthogonal by Löwdin's method, and our own script averages over energy, so counts and shares are approximate.", "A shell's centre is the mean energy of the middle 80% of its filled states, over all its element's atoms, and its marks are the means around their 10% and 90% points. Its count includes its share of the bonds, so a formally empty shell has one too.", "Energies are from the Fermi level, and states are counted down to −17 eV. A shell may have gaps between its marks, so its centre is a mean and needn't be a level. Weight in a distant band can pull a mark far out, and the centre too.", "Densities of states are of both spins, and are converged to about 5%, except beside narrow peaks and in dips. Those at the Fermi level are averaged over about 0.1 eV, so beside a steep edge they take in its tail.", "The rest of the states lies in shells that aren't named, such as most elements' outer s, or in no orbital, as between the atoms. Most metals' empty p shells aren't projected on, so their neighbours' counts and shares take in part of that weight.", "These states are calculated without spin–orbit coupling, which would split Sn 5p.", "The remaining notes are on the crystal's structure and ground state.", "Without a U, r²SCAN can turn an insulating sulfide or selenide with moments into a metal, as r²SCAN did GaV₄S₈ in our tests, though most such metals had no gap in HSE06 either.", "r²SCAN can give a metal moments that are too large, or that the real one lacks, and can choose the wrong order."], "caution": "The crystal's structure or ground state is in some doubt; see the notes after the results.", "structure": {"cell": {"a": 6.036, "b": 10.342, "c": 7.694, "beta": 104.84}, "sites": [["Ti", "2a", 0, 0, 0], ["Sn", "4h", 0, 0.287, 0.5], ["V", "4g", 0, 0.3465, 0], ["S", "4i", 0.3921, 0, 0.1977], ["S", "8j", 0.1057, 0.1673, 0.8187]], "relaxed_in": "r²SCAN", "starting_structure": "a calculated one from the Alexandria database"}, "values": {"filled_shells": {"Ti 3d": {"electrons_per_atom": 2.6, "centre_eV": -3.5, "lower_mark_eV": null, "upper_mark_eV": -0.8}, "Sn 5s": {"electrons_per_atom": 1.7, "centre_eV": -6.41, "lower_mark_eV": -9.6, "upper_mark_eV": -1.8}, "Sn 5p": {"electrons_per_atom": 1.9, "centre_eV": null, "lower_mark_eV": null, "upper_mark_eV": -0.7}, "V 3d": {"electrons_per_atom": 3.7, "centre_eV": -1.99, "lower_mark_eV": -5.7, "upper_mark_eV": -0.3}, "S 3p": {"electrons_per_atom": 4.7, "centre_eV": -3.62, "lower_mark_eV": -5.7, "upper_mark_eV": -1.7}}, "states_at_the_fermi_level_per_eV_per_atom": 0.26, "mean_states_per_eV_per_atom_in_ranges_from_the_fermi_level": {"−1.5 to 0 eV": 0.42, "−0.3 to 0 eV": 0.39, "0 to 0.3 eV": 0.18, "0 to 1.5 eV": 0.51}, "shares_at_the_fermi_level_percent": {"V 3d": 50, "S 3p": 19, "Sn 5p": 16, "Ti 3d": 7, "Sn 5s": 4, "the rest": 3}, "states_at_the_fermi_level_per_eV_per_atom_of_its_element": {"Ti 3d": 0.19, "Sn 5s": 0.061, "Sn 5p": 0.22, "V 3d": 0.71, "S 3p": 0.091}}, "ground_state": {"method": "r²SCAN", "program": "our DFT code", "energy_above_hull_meV_per_atom": 82, "magnetic_order": "antiferromagnetic"}, "notes_on_the_results": {"notes": ["Part of Sn 5p lies far down, among the s bands, which pull its lower mark down to −11.4 eV, and can pull its centre too, which comes out at −3.96 eV, so neither is given as a value.", "Part of Ti 3d lies far down, among the s bands, which pull its lower mark down to −8.4 eV, so that isn't given as a value.", "Within 1.5 eV of the Fermi level the density of states, per eV and atom and averaged over about 0.1 eV, is highest (1.08) at +1.05 eV. It stays above half of that from +0.48 to +1.18 eV. Within 1.5 eV of the Fermi level it is lowest (0.17) at +1.35 eV.", "The remaining notes are on the crystal's structure and ground state.", "In its magnetic order, a distortion strains the crystal by up to 0.6% and shifts atoms by up to 0.03 Å, which is averaged out in the structure that is given."]}, "run_times": {"this_property": ["Our DFT code, r²SCAN single point with density of states (22 atoms, 120 k-points, 693-point k-mesh for the density of states, spin-polarised): 5.0 min on 16 vCPUs (AMD EPYC)."]}}